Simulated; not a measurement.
{"formula": "La2Sb5", "space_group": "P2_1/m", "property": "relaxed structure and formation energy", "method": {"name": "r²SCAN+rVV10", "program": "dft"}, "notes": ["A learned potential took the relaxation's first steps, and DFT finished it. No distortion of lower symmetry was looked for, except any that an order of spins or orbitals brings, so the crystal may be unstable against one.", "The values with spin–orbit coupling rest on a further run, with no atom moved. All the others leave it out.", "The hull is built from a list of measured and predicted phases of these elements, in the same method. Most of those were relaxed by a learned potential and then loosely by DFT, which in a few left the potential's cell as it was.", "A label such as La1 counts that element's sites, in the structure's order.", "The formation energy is relative to double hcp La and rhombohedral Sb.", "Our list of phases has no other structure of this formula, so none was compared."], "caution": "Some of these results are doubtful; see the notes after them.", "values": {"formation_energy_eV_per_atom": -0.894, "energy_above_hull_meV_per_atom": 0, "cohesive_energy_eV_per_atom": 4.1, "band_gap_eV": 0.0, "states_at_fermi_level_per_eV_per_atom": 0.03, "unenhanced_sommerfeld_coefficient_mJ_per_K2_per_mol_of_atoms": 0.07, "density_g_per_cm3": 6.56, "volume_Å3_per_atom": 32.07, "magnetic_order": "none", "formation_energy_with_spin_orbit_eV_per_atom": -0.898, "band_gap_with_spin_orbit_eV": 0.0, "states_at_fermi_level_with_spin_orbit_per_eV_per_atom": 0.04, "dimensions_of_bonding": 3, "is_polar": false, "nearest_neighbours_Å": {"Sb–Sb": 2.83, "La–Sb": 3.26}, "neighbours": {"La1, La3 and La4": "9 Sb at 3.26 to 3.51 Å [more Sb from 3.79 Å]", "La2": "9 Sb at 3.29 to 3.44 Å", "Sb1": "3 Sb (1 at 2.83 and 2 at 2.90 Å) [trigonal pyramid]", "Sb2 and Sb6": "4 Sb at 2.92 to 3.22 Å and 4 La at 3.33 to 3.44 Å", "Sb3": "2 Sb at 2.92 Å (95° apart) and 3 La (1 at 3.33 and 2 at 3.51 Å)", "Sb4 and Sb7": "4 Sb (2 at 2.92 and 2 at 3.33 Å) and 4 La at 3.27 to 3.48 Å", "Sb5": "6 La (2 at 3.26, 2 at 3.27 and 2 at 3.29 Å) [trigonal prism]", "Sb8": "2 Sb at 3.16 Å and 5 La (2 at 3.28, 2 at 3.32 and 1 at 3.42 Å)", "Sb9": "3 Sb (1 at 2.83 and 2 at 3.02 Å) and 3 La (2 at 3.32 and 1 at 3.47 Å)", "Sb10": "4 Sb (2 at 2.90 and 2 at 3.33 Å, the nearest two 95° apart) and 3 La (1 at 3.42 and 2 at 3.47 Å)"}, "lowest_mixture_of_other_formulas": [{"formula": "LaSb2", "space_group": "Cmce", "share_of_atoms": 0.857, "formation_energy_eV_per_atom": -1.043, "structure_is_from": "the Materials Project"}, {"formula": "Sb", "share_of_atoms": 0.143}], "energy_above_that_mixture_meV_per_atom": 0}, "structure": {"cell": {"a": 13.726, "b": 4.296, "c": 15.624, "beta": 102.99}, "sites": [["La", "2e", 0.0509, 0.25, 0.3723], ["La", "2e", 0.3344, 0.25, 0.5804], ["La", "2e", 0.3358, 0.25, 0.8539], ["La", "2e", 0.6125, 0.25, 0.7733], ["Sb", "2e", 0.0321, 0.25, 0.1267], ["Sb", "2e", 0.1389, 0.25, 0.6739], ["Sb", "2e", 0.2842, 0.25, 0.0521], ["Sb", "2e", 0.2943, 0.25, 0.3582], ["Sb", "2e", 0.5718, 0.25, 0.2629], ["Sb", "2e", 0.5771, 0.25, 0.5548], ["Sb", "2e", 0.582, 0.25, 0.9746], ["Sb", "2e", 0.8537, 0.25, 0.4725], ["Sb", "2e", 0.8538, 0.25, 0.1886], ["Sb", "2e", 0.8603, 0.25, 0.7676]], "relaxed_in": "r²SCAN+rVV10", "before_relaxation": {"source": "a guess, made by putting other elements into another crystal's structure, and relaxing or resizing it with learned potentials", "space_group": "P2_1/m", "cell": {"a": 13.846, "b": 4.342, "c": 15.581, "beta": 102.68}, "sites": [["La", "2e", 0.0495, 0.25, 0.3716], ["La", "2e", 0.3325, 0.25, 0.5791], ["La", "2e", 0.3345, 0.25, 0.854], ["La", "2e", 0.6149, 0.25, 0.7729], ["Sb", "2e", 0.0333, 0.25, 0.128], ["Sb", "2e", 0.1388, 0.25, 0.6755], ["Sb", "2e", 0.2868, 0.25, 0.0539], ["Sb", "2e", 0.2929, 0.25, 0.3567], ["Sb", "2e", 0.5727, 0.25, 0.2634], ["Sb", "2e", 0.5769, 0.25, 0.5535], ["Sb", "2e", 0.5821, 0.25, 0.9745], ["Sb", "2e", 0.8537, 0.25, 0.4724], ["Sb", "2e", 0.855, 0.25, 0.1881], ["Sb", "2e", 0.862, 0.25, 0.7651]]}}, "notes_on_the_results": {"notes": ["The states at the Fermi level are averaged over about 0.1 eV. Its bands overlap so little that this average may be what gives it most of them, so they and the Sommerfeld coefficient are only rough.", "The relaxed crystal is itself among the listed phases, one built by analogy with a form of Sm₂Sb₅.", "No moments survive from a start with parallel spins.", "It has no gap, as the valence and conduction bands overlap, by at least 0.08 eV.", "With spin–orbit coupling it has no gap, as the valence and conduction bands overlap by at least 0.03 eV. Without it there is none, as they overlap by at least 0.08 eV. The two overlaps come from different k-points, so a change in them needn't all be the coupling's.", "Its bands, in r²SCAN+rVV10, touch or overlap only slightly, and that functional can close a real gap."], "on_the_method": {"known_error": "On compounds with a large volume per atom in our tests, it missed measured formation enthalpies by 0.06 eV per atom and volumes by 1.7% on average. Its competing phases and elements may have used any of our builds. Put on one zero, their energies agreed within 0.13 meV per atom in nine of ten, but about one magnetic run in fifty ended in another state."}}, "run_times": {"relaxation_and_ground_state": ["The learned potential PET-MAD, first guess at the structure, which DFT may not use (28 atoms): 16 s on 4 vCPUs (AMD EPYC).", "r²SCAN+rVV10 single point, 4 runs (28 atoms): from 12 s (42 k-points, light settings) to 50 s (108 k-points) on 16 vCPUs, summing to 2.1 min.", "r²SCAN+rVV10 relaxation (28 atoms, 48 k-points, 8 steps): 61 s on 16 vCPUs (Intel Xeon).", "r²SCAN+rVV10 single point with band energies, 3 runs (28 atoms, 60 k-points): from 33 s (bands at 11 k-points) to 67 s (bands at 108 k-points) on 16 vCPUs, summing to 2.2 min.", "r²SCAN+rVV10 single point with density of states (28 atoms, 24 k-points, 192-point k-mesh for the density of states): 2.7 min on 16 vCPUs (Intel Xeon).", "r²SCAN+rVV10+SOC single point with density of states (28 atoms, 24 k-points, 192-point k-mesh for the density of states): 75 min on 16 vCPUs (Intel Xeon).", "r²SCAN+rVV10+SOC single point with band energies (28 atoms, 24 k-points, bands at 13 k-points): 2.2 min on 16 vCPUs (Intel Xeon).", "Together these used 23 vCPU-hours."]}}